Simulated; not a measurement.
{"formula": "CoTa2O6", "space_group": "P4_2/mnm", "property": "relaxed structure and ground state", "method": {"name": "RPBE", "program": "dft", "in_general": "The crystal is relaxed with density functional theory in a plane-wave PAW code, using RPBE, a GGA functional, with spin. DFT starts from a learned potential's guess (PET-MAD or PET-OMat) where that lies near the starting structure, and from the starting structure too where the guess goes far. A few collinear magnetic orders are tried wherever a moment survives, and the relaxation keeps the starting symmetry unless such an order lowers it. All this is at 0 K, for perfectly ordered crystals, without zero-point energy, spin–orbit coupling, a Hubbard U or long-range dispersion forces."}, "structure": {"cell": {"a": 4.847, "c": 9.191}, "sites": [["Co", "2a", 0, 0, 0], ["Ta", "4e", 0, 0, 0.3297], ["O", "4f", 0.3128, 0.3128, 0], ["O", "8j", 0.2943, 0.2943, 0.3231]], "relaxed_in": "RPBE", "starting_structure": "a measured one from the Crystallography Open Database", "before_relaxation": {"space_group": "P4_2/mnm", "cell": {"a": 4.736, "c": 9.171}, "sites": [["Co", "2a", 0, 0, 0], ["Ta", "4e", 0, 0, 0.3304], ["O", "4f", 0.3109, 0.3109, 0], ["O", "8j", 0.2967, 0.2967, 0.3255]]}}, "values": {"volume_Å3_per_atom": 11.99, "density_g_per_cm3": 7.95, "formation_energy_eV_per_atom": -2.217, "band_gap_eV": 0.78, "least_direct_gap_eV": 0.78, "magnetic_order": "antiferromagnetic", "net_spin_moment_μB_per_formula_unit": 0.0, "largest_atomic_spin_moment_μB": 2.52}, "measured": ["Measured at an unlisted temperature: a = 4.736 Å and c = 9.171 Å (Reimers et al., Journal of Solid State Chemistry 83, 20, 1989; COD 1530640). The relaxed volume is 5.0% larger. In the measured cell, the relaxed fractional coordinates put every atom within 0.03 Å of its measured place."], "notes_on_the_results": {"notes": ["Relaxed CoTa₂O₆: space group P4_2/mnm, 18 atoms in the primitive cell, 11.99 Å³ per atom, 7.95 g/cm³", "Neighbours: Co has 6 O (2 at 2.14 and 4 at 2.15 Å) [CoO₆ octahedron, angles 82 to 98°]. Ta has 6 O (2 at 1.99 and 4 at 2.02 Å) [TaO₆ octahedron, angles 79 to 96°]. O1 has 2 Ta at 2.02 Å and 1 Co at 2.14 Å. O2 has 2 Ta at 1.99 and 2.02 Å and 1 Co at 2.15 Å. The shortest Co–Ta distance is 3.03 Å and Ta–Ta 3.13 Å.", "Formation energy: −2.217 eV per atom, from ferromagnetic hcp Co (space group P6_3/mmc), bcc Ta (space group Im-3m) and O₂ molecules.", "Magnetism: antiferromagnetic, with no net moment. Spins are opposed in half of the Co–Co pairs at 4.85 Å and in half at 5.73 Å. The spins form (100) layers 2.4 Å apart, two up and two down. The moments within atomic spheres, whose radii are about 0.4 of each atom's shortest bond and so grow with it, are Co ±2.52, O1 ±0.03, O2 ±0.04 μB.", "This is the lowest state found from six collinear starts. On the structure relaxed from parallel spins, rougher runs with fewer k-points give the states these energies in meV per Co, by the share of Co–Co pairs that are opposed: this order (half at 4.85 Å and half at 5.73 Å), −5.5; parallel, 0; all at 4.85 Å and half at 5.73 Å, +0.6; none at 4.85 Å and half at 5.73 Å, +1.2. With the full k-points, and relaxed only where that promised a gain, this state lies 5.5 meV per Co below parallel spins. This order promised next to none, so its structure is the one to which the parallel start relaxed. The list leaves out further states, from +2.5 up.", "Band gap (RPBE): 0.78 eV, direct. That is in the zone of the magnetic cell, which is twice as large as the crystal's primitive cell and folds its bands."]}, "run_times": {"this_calculation": ["RPBE single point, 10 runs: from 6 s (18 atoms, 75 k-points, spin-polarised, light settings) to 49 s (36 atoms, 32 k-points, spin-polarised, light settings) on 4 vCPUs (AMD EPYC), summing to 2.9 min.", "RPBE single point, 2 runs (36 atoms, 96 k-points, spin-polarised): 17 to 28 s each on 16 vCPUs.", "RPBE relaxation (18 atoms, 100 k-points, spin-polarised, 6 steps): 11 s on 16 vCPUs (Intel Xeon).", "RPBE single point with band energies, 2 runs (36 atoms, 96 k-points, spin-polarised): 67 s (bands at 13 k-points) and 77 s (bands at 91 k-points) on 16 vCPUs (AMD EPYC).", "Together these used 65 vCPU-minutes."]}}